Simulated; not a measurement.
{"formula": "Er6Zn23", "space_group": "Fm-3m", "property": "plasma frequency and Fermi velocity", "method": {"name": "r²SCAN", "program": "Our DFT code and BoltzTraP2 26.3.1", "known_error": "In our tests on 28 metals, its plasma frequencies missed the measured ones by 13% in the median and were mostly too high, most of all in the magnets Fe and FeSn, at 1.7 and 2.6 times the measured."}, "notes": ["BoltzTraP2 interpolated the bands from 752 irreducible k-points. The sums over the Fermi surface are at 300 K, without spin–orbit coupling. The plasma frequency is Drude's, unscreened. All electrons are taken to have one mean free path λ, which isn't calculated. Correlations that make electrons heavier are left out.", "The remaining notes are on the crystal's structure and ground state.", "Er is calculated as trivalent, with its 4f electrons held in the core, so their moment and levels are left out. Its PAW file is pslibrary's, regenerated with an added f projector that was set by agreement with VASP."], "values": {"plasma_frequency_eV": 3.39, "rms_fermi_velocity_1e5_m_per_s": 4.97, "resistivity_times_mean_free_path_1e-16_ohm_m2": 22.9}, "structure": {"cell": {"a": 12.467}, "sites": [["Er", "24e", 0.2938, 0, 0], ["Zn", "4a", 0, 0, 0], ["Zn", "24d", 0, 0.25, 0.25], ["Zn", "32f", 0.1231, 0.1231, 0.1231], ["Zn", "32f", 0.3285, 0.3285, 0.3285]], "relaxed_in": "r²SCAN", "starting_structure": "a measured one from the Crystallography Open Database"}, "ground_state": {"method": "r²SCAN", "program": "our DFT code", "energy_above_hull_meV_per_atom": 15, "magnetic_order_without_4f_moments": "none"}, "notes_on_the_results": {"notes": ["On their own k-mesh, these sums have 0.30 states per eV and atom at the Fermi level."]}, "run_times": {"this_property": ["Our DFT code, r²SCAN single point with band energies, 11 runs (29 atoms, 5×5×5 k-mesh): from 11 s (bands at 16 k-points) to 1.9 min (bands at 752 k-points) on 16 vCPUs (AMD EPYC), summing to 9.9 min.", "BoltzTraP2, band interpolation and Boltzmann transport, 6 runs (29 atoms): from 3 s (8 bands, 16 irreducible k-points) to 12 s (8 bands, 752 irreducible k-points) on 4 vCPUs (Intel Xeon), summing to 30 s.", "Together these used 2.7 vCPU-hours."]}}